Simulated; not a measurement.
{"formula": "VAlAsO", "space_group": "P4/nmm", "property": "plasma frequency and Fermi velocity", "method": {"name": "r²SCAN", "program": "The DFT code and BoltzTraP2 26.3.1", "known_error": "In our tests on 28 metals, its plasma frequencies missed the measured ones by 13% in the median and were mostly too high, most of all in the magnets Fe and FeSn, at 1.7 and 2.6 times the measured."}, "notes": ["BoltzTraP2 interpolated the bands from 192 irreducible k-points. The sums over the Fermi surface are at 300 K, without spin–orbit coupling. The plasma frequency is Drude's, unscreened. All electrons are taken to have one mean free path λ, which isn't calculated. Correlations that make electrons heavier are left out.", "These are the figures of the magnetic order that is given, and can change much with that order.", "The remaining notes are on the crystal's structure and ground state.", "r²SCAN can give a metal moments that are too large, or that the real one lacks, and can choose the wrong order."], "structure": {"origin_choice": 2, "cell": {"a": 3.565, "c": 8.549}, "sites": [["V", "2a", 0.75, 0.25, 0], ["Al", "2c", 0.25, 0.25, 0.4089], ["As", "2c", 0.25, 0.25, 0.7952], ["O", "2b", 0.75, 0.25, 0.5]], "relaxed_in": "r²SCAN", "starting_structure": "a calculated one from the Open Quantum Materials Database"}, "values": {"plasma_frequency_eV": 2.95, "rms_fermi_velocity_1e5_m_per_s": 3.42, "resistivity_times_mean_free_path_1e-16_ohm_m2": 21.7, "lowest_plasma_frequency_eV": 1.51, "highest_plasma_frequency_eV": 3.45, "resistivity_times_mean_free_path_along_best_axis_1e-16_ohm_m2": 17.0, "resistivity_times_mean_free_path_along_worst_axis_1e-16_ohm_m2": 48.3}, "ground_state": {"method": "r²SCAN", "program": "dft", "energy_above_hull_meV_per_atom": 578, "magnetic_order": "antiferromagnetic"}, "notes_on_the_results": {"notes": ["The plasma frequency is 3.45 eV in the ab plane and 1.51 along c, with a root mean square of 2.95. On their own k-mesh, these sums have 0.39 states per eV and atom at the Fermi level.", "The resistivity times λ is 17.0 × 10⁻¹⁶ Ω m² in the ab plane and 48.3 along c, with a harmonic mean of 21.7."]}, "run_times": {"this_property": ["r²SCAN single point with band energies, 3 runs (8 atoms, 784 k-points, spin-polarised): from 15 s (bands at 75 k-points) to 21 s (bands at 320 k-points) on 16 vCPUs (AMD EPYC), summing to 53 s.", "BoltzTraP2, band interpolation and Boltzmann transport, 2 runs (8 atoms, 8 bands): 4 s (75 irreducible k-points) and 4 s (192 irreducible k-points) on 4 vCPUs (AMD EPYC).", "Together these used 15 vCPU-minutes."]}}